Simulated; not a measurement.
{"formula": "CaSc2O4", "space_group": "Fd-3m", "property": "elastic stiffness", "method": {"name": "r²SCAN, from the stresses under strains of about 1% with the atoms relaxed, at 0 K", "program": "dft", "known_error": "In our tests of r²SCAN on semiconductors and insulators without moments, the bulk modulus was typically 6% from the measured one (167 crystals), and the shear modulus 4%, mostly too high (57)."}, "notes": ["The constants are the independent ones, in Voigt's notation.", "The first three moduli are a polycrystal's, as Hill's means of Reuss's and Voigt's bounds, and they give the sound speeds and the Debye temperature. The hydrostatic bulk modulus is a single crystal's, in the limit of zero pressure. The minimum conductivity is Cahill's estimate of what vibrations alone would carry in the same solid fully disordered, at high temperature, and isn't the crystal's.", "An elastically stable crystal can still have unstable vibrations.", "The remaining notes are on the crystal's structure and ground state.", "The gap in r²SCAN is typically 20 to 30% too narrow, by our tests."], "structure": {"origin_choice": 2, "cell": {"a": 9.068}, "sites": [["Ca", "8a", 0.125, 0.125, 0.125], ["Sc", "16d", 0.5, 0.5, 0.5], ["O", "32e", 0.2662, 0.2662, 0.2662]], "relaxed_in": "r²SCAN", "starting_structure": "a calculated one from the Open Quantum Materials Database"}, "values": {"bulk_modulus_GPa": 145, "shear_modulus_GPa": 51.8, "young_modulus_GPa": 139, "poisson_ratio": 0.34, "elastically_stable": true, "elastic_constants_GPa": {"C11": 183, "C12": 126, "C44": 77.2}, "density_g_per_cm3": 3.46, "hydrostatic_bulk_modulus_GPa": 145, "bulk_modulus_bounds_GPa": [145, 145], "shear_modulus_bounds_GPa": [45.9, 57.7], "universal_anisotropy_index": 1.3, "bulk_over_shear_modulus": 2.8, "young_moduli_along_x_y_z_GPa": [80.4, 80.4, 80.4], "linear_compressibilities_along_x_y_z_per_TPa": [2.29, 2.29, 2.29], "longitudinal_sound_speed_km_per_s": 7.88, "transverse_sound_speed_km_per_s": 3.87, "mean_sound_speed_km_per_s": 4.35, "debye_temperature_K": 546, "minimum_lattice_thermal_conductivity_W_per_m_K": 1.5}, "measured": ["Measured on CaSc2O4 (Pnma): density 3.89 g/cm³."], "ground_state": {"method": "r²SCAN", "program": "dft", "energy_above_hull_meV_per_atom": 25, "magnetic_order": "none"}, "notes_on_the_results": {"notes": ["The remaining notes are on the crystal's structure and ground state.", "The crystal lies 25 meV per atom above another structure of this formula, a measured one (COD 1528585) in space group Pnma."]}, "run_times": {"this_property": ["r²SCAN relaxation in a fixed cell for the elastic constants, 2 runs (14 atoms, 5×5×5 k-mesh): 10 s (4 steps) and 10 s (3 steps) on 16 vCPUs (AMD EPYC).", "r²SCAN relaxation in a fixed cell for the elastic constants (14 atoms, 5×5×5 k-mesh, 1 step): 8 s on 4 vCPUs (AMD EPYC).", "Together these used 5.9 vCPU-minutes."]}}